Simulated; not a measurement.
{"formula": "Rb2CuCl3", "space_group": "Pnma", "property": "effective masses", "method": {"name": "r²SCAN+rVV10 without spin–orbit coupling or phonons, as the bare bands' conductivity masses, averaged over each edge's carriers at 300 K", "program": "The DFT code and BoltzTraP2 26.3.1", "known_error": "We have no test on bands as narrow as its holes', whose masses depend strongly on the functional, and whose real carriers often hop as small polarons, while in our tests the electrons' masses of 12 semiconductors were 8% off HSE06's."}, "notes": ["A carrier's mass is the harmonic mean over directions.", "The distance to the next band is the least at one k-point, among the states within 0.1 eV of the edge.", "Values are capped at 50 mₑ. A heavier mass is only rough, and the interpolation's noise can make it far too light.", "The remaining notes are on the crystal's structure and ground state.", "r²SCAN binds monovalent Cu in halides too weakly against divalent Cu and the metal, by 0.3 to 0.5 eV for each Cu atom in our tests against measurement. So it makes the real CuCl, CuBr and CuI unstable, and halides with less Cu too stable.", "r²SCAN+rVV10 puts Cu's and Ag's filled d levels too high, so such a compound's gap is typically 1 to 2 eV too narrow, and can close."], "structure": {"cell": {"a": 12.412, "b": 4.136, "c": 12.903}, "sites": [["Rb", "4c", 0.0141, 0.25, 0.1727], ["Rb", "4c", 0.1718, 0.25, 0.5273], ["Cu", "4c", 0.2559, 0.25, 0.8088], ["Cl", "4c", 0.1401, 0.25, 0.9501], ["Cl", "4c", 0.274, 0.25, 0.2223], ["Cl", "4c", 0.4353, 0.25, 0.8607]], "relaxed_in": "r²SCAN+rVV10", "starting_structure": "a calculated one from the Materials Project"}, "values": {"electron_mass_mₑ": 0.43, "electron_masses_by_direction_mₑ": {"along b": 0.34, "along c": 0.48, "along a": 0.51}, "electron_density_of_states_mass_mₑ": 0.43, "effective_density_of_conduction_states_at_300_K_per_cm3": 7.1e+18, "conduction_bottom_at": "Γ", "distance_to_the_next_conduction_band_eV": 0.66, "hole_mass_mₑ": 7.4, "hole_masses_by_direction_mₑ": {"along b": 2.7, "along c": 46, "along a": "over 50"}, "hole_density_of_states_mass_mₑ": 13, "effective_density_of_valence_states_at_300_K_per_cm3": 1.2e+21, "valence_top_at": "Γ", "distance_to_the_next_valence_band_eV": 0.0}, "ground_state": {"method": "r²SCAN+rVV10", "program": "dft", "energy_above_hull_meV_per_atom": 5, "magnetic_order": "none"}, "notes_on_the_results": {"notes": ["Holes, whose edge lies at Γ: 2.71 mₑ along b, 46.5 along c and 77 along a, with a harmonic mean of 7.44. Their density-of-states mass, with all bands and valleys, is 13.1 mₑ. At the edge's own wavevector, the next band lies 0.01 eV lower. Among the states within 0.1 eV of the edge, that vertical distance falls to zero."]}, "run_times": {"this_property": ["r²SCAN+rVV10 single point with band energies, 6 runs (24 atoms, 20 k-points): from 14 s (bands at 24 k-points) to 50 s (bands at 320 k-points) on 16 vCPUs (AMD EPYC), summing to 3.1 min.", "r²SCAN+rVV10 single point with band energies (24 atoms, 20 k-points, bands at 1 k-point): 20 s on 4 vCPUs (AMD EPYC).", "BoltzTraP2, band interpolation and Boltzmann transport (24 atoms, 14 bands, 182 irreducible k-points): 16 s on 4 vCPUs (AMD EPYC).", "Together these used 52 vCPU-minutes."]}}